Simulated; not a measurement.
{"material": "Mg₀.₁₂₅Zn₀.₈₇₅O/Mg₀.₃₇₅Zn₀.₆₂₅O on ZnO(0001)", "family": "junctions of wurtzite nitrides and oxides", "design": {"substrate": "ZnO", "face": "0001", "first": "Mg0.125Zn0.875O", "second": "Mg0.375Zn0.625O"}, "junction": "Mg₀.₁₂₅Zn₀.₈₇₅O/Mg₀.₃₇₅Zn₀.₆₂₅O on ZnO(0001)", "substrate": "ZnO", "face": "0001", "method": "VASP. Each layer is strained to the substrate's lattice and relaxed in r²SCAN+rVV10. Its band edges are HSE06's, plus the shift that spin–orbit coupling gives the valence edge in r²SCAN. A superlattice of the two, relaxed in r²SCAN, lines them up. An alloy's conduction edge is the centre of its lowest unfolded valley.", "check_against_measurements": {"summary": "Against ten measured wurtzite junctions, all with GaN or ZnO as one side, changes in the barrier for holes were worse than predicting none. That comes from ScAlN on GaN, which missed a second-hand value (Jin et al., 2020, as quoted by Lonergan et al., 2026) by 0.79 eV. Our DFT code gives the same barrier within 0.01, and the cause is unchecked. Scandium was left out of these rules after that was seen. The other nine missed by 0.07 on average, where their measured barriers average only 0.11 and none is over 0.25, so they miss the bar too. Of four barriers for electrons, two came out at about half the measured value, and one at over twice it. Larger barriers are unchecked, and the gaps weren't scored.", "properties": {"barrier for electrons": {"bar": "missed, with only four measured junctions against the six needed, which were 0.18 eV off on barriers that average 0.33", "least_change_taken_as_resolved": "0.35 eV"}, "barrier for holes": {"bar": "missed, with an error in a change of 0.25 eV, or 0.09 without one junction with scandium, where predicting no change has 0.17 and the bar is half of that", "least_change_taken_as_resolved": "0.35 eV"}}, "failed": {"barrier for holes, counting one junction with scandium, which was then left out of the family": "an error in a change of 0.25 eV, against a bar of 0.09 and 0.17 for predicting no change"}}, "limits": "The atoms are at rest and the interfaces abrupt. Each layer is taken as coherent and uniform, whether or not it could be grown so. This method's gaps are mostly too small, by up to about 0.3 eV in cubic III–V compounds, 0.5 in cubic II–VI ones and 0.9 in ZnO, so it can close a narrow gap that is really open. On this polar face the layers' polarisation gives them fields. The barriers are the steps at the interfaces, without those. An alloy's small cell can split its top valence bands without any strain, which lifts its valence edge. The small cell also mixes the valleys, so the conduction edge can lie 0.3 eV above the cell's lowest level, and is then uncertain by about 0.1. The line-up is the mean over two cuts of the alloy's cell, of which the first is shown.", "definition": "A barrier is the step in energy that a carrier meets in passing from the first layer into the second, as the mean of the superlattice's two interfaces. For electrons it is the second layer's conduction edge less the first's, and for holes the first layer's valence edge less the second's.", "barriers_eV": {"HSE06": {"electrons": 0.375, "holes": 0.215}, "HSE06 with spin–orbit coupling": {"electrons": 0.375, "holes": 0.223}}, "alignment_as_calculated": "of type I, with both carriers in the first layer, though its smaller barrier is near enough to zero for the method's error to change the type", "fields_along_0001_in_the_superlattices_layers_MV_per_cm": [-0.9, 1.3], "first_layer": {"material": "Mg0.125Zn0.875O", "cell": "one special quasirandom structure of 32 atoms", "unstrained_a_by_Vegards_law_A": 3.229, "mean_strain_in_plane_percent": -0.03, "strain_along_growth_axis_percent": -0.15, "mean_tensile_stress_in_plane_GPa": -0.4, "mean_bond_lengths_A": {"Mg–O": 1.957, "Zn–O": 1.97}, "band_gap_eV": {"HSE06": 2.76, "HSE06 with spin–orbit coupling": 2.743}, "HSE06_valleys_above_conduction_edge_eV": {"Γ": [0.0], "U": [4.67, 4.68, 4.67], "M": [5.25, 5.26, 5.25], "K": [6.53]}, "r2SCAN_splitting_of_top_two_valence_bands_by_strain_and_the_cells_low_symmetry_eV": 0.035, "structure_before_relaxing": {"cell_A": [[6.456, 0.0, 0.0], [-3.228, 5.591, 0.0], [0.0, 0.0, 10.426]], "symbols": ["Mg", "O", "Zn", "O", "Zn", "O", "Zn", "O", "Zn", "O", "Mg", "O", "Zn", "O", "Zn", "O", "Zn", "O", "Zn", "O", "Zn", "O", "Zn", "O", "Zn", "O", "Zn", "O", "Zn", "O", "Zn", "O"], "positions_A": [[0.0, 1.864, 1.303], [0.0, 1.864, 3.258], [1.614, 0.932, 3.91], [1.614, 0.932, 0.652], [0.0, 1.864, 6.516], [0.0, 1.864, 8.471], [1.614, 0.932, 9.123], [1.614, 0.932, 5.865], [-1.614, 4.659, 1.303], [-1.614, 4.659, 3.258], [0.0, 3.727, 3.91], [0.0, 3.727, 0.652], [-1.614, 4.659, 6.516], [-1.614, 4.659, 8.471], [0.0, 3.727, 9.123], [0.0, 3.727, 5.865], [3.228, 1.864, 1.303], [3.228, 1.864, 3.258], [4.842, 0.932, 3.91], [4.842, 0.932, 0.652], [3.228, 1.864, 6.516], [3.228, 1.864, 8.471], [4.842, 0.932, 9.123], [4.842, 0.932, 5.865], [1.614, 4.659, 1.303], [1.614, 4.659, 3.258], [3.228, 3.727, 3.91], [3.228, 3.727, 0.652], [1.614, 4.659, 6.516], [1.614, 4.659, 8.471], [3.228, 3.727, 9.123], [3.228, 3.727, 5.865]]}, "structure_after_relaxing": {"cell_A": [[6.456, 0.0, 0.0], [-3.228, 5.591, 0.0], [0.0, 0.0, 10.408]], "symbols": ["Mg", "O", "Zn", "O", "Zn", "O", "Zn", "O", "Zn", "O", "Mg", "O", "Zn", "O", "Zn", "O", "Zn", "O", "Zn", "O", "Zn", "O", "Zn", "O", "Zn", "O", "Zn", "O", "Zn", "O", "Zn", "O"], "positions_A": [[-0.0, 1.861, 1.275], [-0.0, 1.883, 3.24], [1.596, 0.937, 3.889], [1.607, 0.936, 0.663], [0.0, 1.874, 6.509], [0.0, 1.863, 8.485], [1.621, 0.922, 9.097], [1.608, 0.932, 5.868], [-1.613, 4.667, 1.29], [-1.606, 4.661, 3.268], [-0.0, 3.73, 3.886], [-0.0, 3.721, 0.676], [-1.611, 4.656, 6.494], [-1.615, 4.652, 8.468], [-0.0, 3.733, 9.107], [0.0, 3.727, 5.85], [3.228, 1.85, 1.291], [3.228, 1.864, 3.27], [4.86, 0.937, 3.889], [4.849, 0.936, 0.663], [3.228, 1.862, 6.486], [3.228, 1.858, 8.463], [4.835, 0.922, 9.097], [4.848, 0.932, 5.868], [1.613, 4.667, 1.29], [1.606, 4.661, 3.268], [3.228, 3.739, 3.883], [3.228, 3.723, 0.666], [1.611, 4.656, 6.494], [1.615, 4.652, 8.468], [3.228, 3.718, 9.099], [3.228, 3.727, 5.864]]}}, "second_layer": {"material": "Mg0.375Zn0.625O", "cell": "one special quasirandom structure of 32 atoms", "unstrained_a_by_Vegards_law_A": 3.231, "mean_strain_in_plane_percent": -0.09, "strain_along_growth_axis_percent": -0.45, "mean_tensile_stress_in_plane_GPa": -1.0, "mean_bond_lengths_A": {"Mg–O": 1.957, "Zn–O": 1.972}, "band_gap_eV": {"HSE06": 3.35, "HSE06 with spin–orbit coupling": 3.341}, "HSE06_valleys_above_conduction_edge_eV": {"Γ": [0.0], "U": [4.44, 4.43, 4.43], "M": [5.12, 5.12, 5.11], "K": [5.94]}, "r2SCAN_splitting_of_top_two_valence_bands_by_strain_and_the_cells_low_symmetry_eV": 0.037, "structure_before_relaxing": {"cell_A": [[6.456, 0.0, 0.0], [-3.228, 5.591, 0.0], [0.0, 0.0, 10.422]], "symbols": ["Mg", "O", "Zn", "O", "Zn", "O", "Mg", "O", "Zn", "O", "Mg", "O", "Zn", "O", "Zn", "O", "Zn", "O", "Zn", "O", "Zn", "O", "Mg", "O", "Zn", "O", "Zn", "O", "Mg", "O", "Mg", "O"], "positions_A": [[0.0, 1.864, 1.303], [0.0, 1.864, 3.257], [1.614, 0.932, 3.908], [1.614, 0.932, 0.651], [0.0, 1.864, 6.514], [0.0, 1.864, 8.468], [1.614, 0.932, 9.119], [1.614, 0.932, 5.862], [-1.614, 4.659, 1.303], [-1.614, 4.659, 3.257], [0.0, 3.727, 3.908], [0.0, 3.727, 0.651], [-1.614, 4.659, 6.514], [-1.614, 4.659, 8.468], [0.0, 3.727, 9.119], [0.0, 3.727, 5.862], [3.228, 1.864, 1.303], [3.228, 1.864, 3.257], [4.842, 0.932, 3.908], [4.842, 0.932, 0.651], [3.228, 1.864, 6.514], [3.228, 1.864, 8.468], [4.842, 0.932, 9.119], [4.842, 0.932, 5.862], [1.614, 4.659, 1.303], [1.614, 4.659, 3.257], [3.228, 3.727, 3.908], [3.228, 3.727, 0.651], [1.614, 4.659, 6.514], [1.614, 4.659, 8.468], [3.228, 3.727, 9.119], [3.228, 3.727, 5.862]]}, "structure_after_relaxing": {"cell_A": [[6.456, 0.0, 0.0], [-3.228, 5.591, 0.0], [0.0, 0.0, 10.369]], "symbols": ["Mg", "O", "Zn", "O", "Zn", "O", "Mg", "O", "Zn", "O", "Mg", "O", "Zn", "O", "Zn", "O", "Zn", "O", "Zn", "O", "Zn", "O", "Mg", "O", "Zn", "O", "Zn", "O", "Mg", "O", "Mg", "O"], "positions_A": [[-0.0, 1.859, 1.273], [-0.001, 1.875, 3.236], [1.592, 0.927, 3.885], [1.6, 0.936, 0.635], [-0.007, 1.887, 6.487], [-0.001, 1.86, 8.468], [1.623, 0.932, 9.034], [1.607, 0.928, 5.867], [-1.624, 4.67, 1.278], [-1.612, 4.655, 3.258], [-0.004, 3.725, 3.863], [0.001, 3.725, 0.681], [-1.602, 4.637, 6.473], [-1.619, 4.659, 8.451], [0.014, 3.743, 9.061], [0.013, 3.732, 5.825], [3.223, 1.845, 1.281], [3.222, 1.852, 3.261], [4.857, 0.939, 3.881], [4.85, 0.937, 0.642], [3.234, 1.864, 6.471], [3.229, 1.864, 8.451], [4.833, 0.931, 9.043], [4.849, 0.925, 5.863], [1.619, 4.674, 1.29], [1.608, 4.658, 3.273], [3.232, 3.724, 3.872], [3.222, 3.72, 0.648], [1.612, 4.656, 6.459], [1.63, 4.667, 8.423], [3.227, 3.722, 9.046], [3.223, 3.728, 5.857]]}}, "superlattice_before_relaxing": {"cell_A": [[6.456, 0.0, 0.0], [-3.228, 5.591, 0.0], [0.0, 0.0, 31.166]], "symbols": ["Mg", "O", "Zn", "O", "Zn", "O", "Zn", "O", "Zn", "O", "Mg", "O", "Zn", "O", "Zn", "O", "Zn", "O", "Zn", "O", "Zn", "O", "Zn", "O", "Zn", "O", "Zn", "O", "Zn", "O", "Zn", "O", "Mg", "O", "Zn", "O", "Zn", "O", "Mg", "O", "Zn", "O", "Zn", "O", "Zn", "O", "Zn", "O", "Mg", "O", "Zn", "O", "Zn", "O", "Mg", "O", "Zn", "O", "Mg", "O", "Zn", "O", "Zn", "O", "Zn", "O", "Zn", "O", "Zn", "O", "Mg", "O", "Zn", "O", "Zn", "O", "Mg", "O", "Mg", "O", "Mg", "O", "Zn", "O", "Zn", "O", "Mg", "O", "Zn", "O", "Zn", "O", "Zn", "O", "Zn", "O"], "positions_A": [[-0.0, 1.861, 1.275], [-0.0, 1.883, 3.24], [1.596, 0.937, 3.889], [1.607, 0.936, 0.663], [0.0, 1.874, 6.509], [0.0, 1.863, 8.485], [1.621, 0.922, 9.097], [1.608, 0.932, 5.868], [-1.613, 4.667, 1.29], [-1.606, 4.661, 3.268], [-0.0, 3.73, 3.886], [-0.0, 3.721, 0.676], [-1.611, 4.656, 6.494], [-1.615, 4.652, 8.468], [-0.0, 3.733, 9.107], [0.0, 3.727, 5.85], [3.228, 1.85, 1.291], [3.228, 1.864, 3.27], [4.86, 0.937, 3.889], [4.849, 0.936, 0.663], [3.228, 1.862, 6.486], [3.228, 1.858, 8.463], [4.835, 0.922, 9.097], [4.848, 0.932, 5.868], [1.613, 4.667, 1.29], [1.606, 4.661, 3.268], [3.228, 3.739, 3.883], [3.228, 3.723, 0.666], [1.611, 4.656, 6.494], [1.615, 4.652, 8.468], [3.228, 3.718, 9.099], [3.228, 3.727, 5.864], [-0.0, 1.861, 11.683], [-0.0, 1.883, 13.648], [1.596, 0.937, 14.297], [1.607, 0.936, 11.071], [-1.613, 4.667, 11.698], [-1.606, 4.661, 13.676], [-0.0, 3.73, 14.294], [-0.0, 3.721, 11.084], [3.228, 1.85, 11.699], [3.228, 1.864, 13.679], [4.86, 0.937, 14.297], [4.849, 0.936, 11.071], [1.613, 4.667, 11.698], [1.606, 4.661, 13.676], [3.228, 3.739, 14.291], [3.228, 3.723, 11.075], [-0.0, 1.859, 16.885], [-0.001, 1.875, 18.848], [1.592, 0.927, 19.498], [1.6, 0.936, 16.247], [-0.007, 1.887, 22.099], [-0.001, 1.86, 24.08], [1.623, 0.932, 24.647], [1.607, 0.928, 21.479], [-1.624, 4.67, 16.89], [-1.612, 4.655, 18.87], [-0.004, 3.725, 19.475], [0.001, 3.725, 16.293], [-1.602, 4.637, 22.085], [-1.619, 4.659, 24.063], [0.014, 3.743, 24.674], [0.013, 3.732, 21.437], [3.223, 1.845, 16.893], [3.222, 1.852, 18.873], [4.857, 0.939, 19.493], [4.85, 0.937, 16.254], [3.234, 1.864, 22.083], [3.229, 1.864, 24.063], [4.833, 0.931, 24.655], [4.849, 0.925, 21.475], [1.619, 4.674, 16.902], [1.608, 4.658, 18.885], [3.232, 3.724, 19.484], [3.222, 3.72, 16.26], [1.612, 4.656, 22.071], [1.63, 4.667, 24.035], [3.227, 3.722, 24.658], [3.223, 3.728, 21.469], [-0.0, 1.859, 27.254], [-0.001, 1.875, 29.217], [1.592, 0.927, 29.867], [1.6, 0.936, 26.616], [-1.624, 4.67, 27.259], [-1.612, 4.655, 29.239], [-0.004, 3.725, 29.844], [0.001, 3.725, 26.662], [3.223, 1.845, 27.262], [3.222, 1.852, 29.242], [4.857, 0.939, 29.862], [4.85, 0.937, 26.624], [1.619, 4.674, 27.271], [1.608, 4.658, 29.254], [3.232, 3.724, 29.853], [3.222, 3.72, 26.629]]}, "superlattice_after_relaxing": {"cell_A": [[6.456, 0.0, 0.0], [-3.228, 5.591, 0.0], [0.0, 0.0, 31.166]], "symbols": ["Mg", "O", "Zn", "O", "Zn", "O", "Zn", "O", "Zn", "O", "Mg", "O", "Zn", "O", "Zn", "O", "Zn", "O", "Zn", "O", "Zn", "O", "Zn", "O", "Zn", "O", "Zn", "O", "Zn", "O", "Zn", "O", "Mg", "O", "Zn", "O", "Zn", "O", "Mg", "O", "Zn", "O", "Zn", "O", "Zn", "O", "Zn", "O", "Mg", "O", "Zn", "O", "Zn", "O", "Mg", "O", "Zn", "O", "Mg", "O", "Zn", "O", "Zn", "O", "Zn", "O", "Zn", "O", "Zn", "O", "Mg", "O", "Zn", "O", "Zn", "O", "Mg", "O", "Mg", "O", "Mg", "O", "Zn", "O", "Zn", "O", "Mg", "O", "Zn", "O", "Zn", "O", "Zn", "O", "Zn", "O"], "positions_A": [[0.002, 1.862, 1.283], [-0.002, 1.886, 3.24], [1.595, 0.935, 3.881], [1.604, 0.938, 0.662], [-0.007, 1.865, 6.509], [-0.009, 1.853, 8.487], [1.611, 0.91, 9.099], [1.601, 0.924, 5.863], [-1.601, 4.661, 1.281], [-1.603, 4.657, 3.262], [-0.002, 3.729, 3.885], [0.002, 3.709, 0.645], [-1.617, 4.647, 6.488], [-1.622, 4.64, 8.468], [-0.009, 3.721, 9.116], [-0.007, 3.718, 5.844], [3.229, 1.855, 1.279], [3.226, 1.863, 3.26], [4.857, 0.935, 3.88], [4.856, 0.939, 0.662], [3.221, 1.853, 6.478], [3.219, 1.844, 8.461], [4.828, 0.911, 9.099], [4.842, 0.924, 5.862], [1.604, 4.662, 1.28], [1.598, 4.657, 3.261], [3.225, 3.739, 3.871], [3.23, 3.729, 0.66], [1.603, 4.647, 6.488], [1.604, 4.64, 8.468], [3.219, 3.706, 9.096], [3.221, 3.719, 5.855], [-0.01, 1.852, 11.702], [-0.011, 1.893, 13.668], [1.592, 0.938, 14.297], [1.592, 0.93, 11.079], [-1.624, 4.659, 11.703], [-1.614, 4.659, 13.686], [-0.009, 3.741, 14.309], [-0.011, 3.707, 11.096], [3.218, 1.845, 11.697], [3.219, 1.867, 13.678], [4.844, 0.937, 14.303], [4.844, 0.93, 11.079], [1.602, 4.66, 11.703], [1.593, 4.661, 13.685], [3.216, 3.74, 14.297], [3.217, 3.718, 11.076], [-0.007, 1.853, 16.9], [-0.002, 1.879, 18.857], [1.595, 0.93, 19.503], [1.594, 0.932, 16.278], [0.001, 1.887, 22.102], [0.013, 1.857, 24.079], [1.639, 0.935, 24.647], [1.618, 0.933, 21.481], [-1.614, 4.657, 16.895], [-1.608, 4.656, 18.875], [-0.01, 3.723, 19.487], [-0.008, 3.703, 16.272], [-1.593, 4.643, 22.089], [-1.608, 4.664, 24.065], [0.028, 3.743, 24.669], [0.022, 3.735, 21.443], [3.219, 1.847, 16.896], [3.225, 1.857, 18.878], [4.857, 0.937, 19.501], [4.846, 0.931, 16.284], [3.246, 1.87, 22.088], [3.242, 1.867, 24.065], [4.844, 0.933, 24.653], [4.856, 0.922, 21.481], [1.595, 4.657, 16.908], [1.598, 4.654, 18.891], [3.231, 3.73, 19.489], [3.217, 3.722, 16.282], [1.618, 4.655, 22.077], [1.645, 4.671, 24.033], [3.24, 3.723, 24.654], [3.228, 3.736, 21.472], [0.011, 1.866, 27.259], [0.006, 1.9, 29.219], [1.608, 0.944, 29.85], [1.609, 0.949, 26.61], [-1.608, 4.681, 27.251], [-1.598, 4.669, 29.23], [0.007, 3.75, 29.851], [0.013, 3.726, 26.653], [3.237, 1.86, 27.25], [3.234, 1.874, 29.225], [4.859, 0.946, 29.851], [4.867, 0.949, 26.614], [1.63, 4.682, 27.256], [1.611, 4.67, 29.232], [3.234, 3.746, 29.845], [3.238, 3.733, 26.614]]}, "run_times": ["r²SCAN+rVV10 relaxation of a strained layer in VASP, 2 runs (32 atoms): 1,713 to 1,999 s each on 16 vCPUs (AMD EPYC, Intel Xeon).", "r²SCAN and HSE06 levels of a strained layer in VASP, 2 runs (32 atoms): 2,542 to 2,858 s each on 16 vCPUs (AMD EPYC).", "r²SCAN levels of a strained layer, without and with spin–orbit coupling, in VASP, 2 runs (32 atoms): 631 to 695 s each on 16 vCPUs (AMD EPYC).", "r²SCAN relaxation of the superlattice in VASP, 2 runs (96 atoms): 1,671 to 1,896 s each on 60 vCPUs (Intel Xeon)."]}